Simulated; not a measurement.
{"formula": "MoS2", "space_group": "P6_3/mmc", "property": "point defect", "of": {"defect": "interstitial Mo"}, "method": {"name": "r²SCAN+rVV10 supercell at one k-point, searched from several starting structures in PBEsol, corrected for its size, and set against HSE06's band edges, with the energies of the states that are stable or nearly so from a larger supercell of 114 atoms", "program": "VASP 6.6.1, with our DFT code for the band edges and the permittivity, and pydefect 0.10.1 for the correction", "known_error": "This sort of defect wasn't checked systematically, but donors' levels deeper than 0.1 eV were 0.4 eV from measured ones on average, and anion vacancies' 0.6 eV; formation energies were 0.5 eV off for Schottky and Frenkel pairs, nearly all in halides, and a like calculation of neutral oxygen vacancies was 0.8 eV off; those tests had no larger supercell."}, "notes": ["Charges from +5 to −4 were calculated, in a supercell of 54 atoms whose images lie 9.5 Å apart. There, at one mean-value k-point, away from Γ, VASP relaxed 31 defect structures with PBEsol, and then, with r²SCAN+rVV10, the best at each charge that the defect held. A relaxation stops, often at its first step in the second functional, once it is predicted to gain under 4 meV more in the first or 8 meV in the second, and that gain is counted. One that runs out of steps may have up to 50 meV left. The size correction (after Kumagai and Oba) uses a static permittivity of 5.8 to 14.8 by axis."], "caution": "Some of these results are doubtful; see the notes after them.", "structure": {"cell": {"a": 3.173, "c": 12.435}, "sites": [["Mo", "2c", "1/3", "2/3", 0.25], ["S", "4f", "1/3", "2/3", 0.6249]], "relaxed_in": "r²SCAN+rVV10", "starting_structure": "a measured one from the Crystallography Open Database"}, "values": {"host_band_gap_eV": 1.47, "stable_charges": [3, 2, 1, -1, -2], "further_charges_may_be_stable": true, "transition_levels": [{"charges": "+3/+2", "above_valence_band_eV": 0.27, "below_conduction_band_eV": 1.2}, {"charges": "+2/+1", "above_valence_band_eV": 0.65, "below_conduction_band_eV": 0.82}, {"charges": "+1/-1", "above_valence_band_eV": 1.1, "below_conduction_band_eV": 0.37}, {"charges": "-1/-2", "above_valence_band_eV": 1.4, "below_conduction_band_eV": 0.07}], "formation_energy_with_fermi_level_at_valence_band_top_eV": {"+3": 2.09, "+2": 2.37, "+1": 3.02, "0": 4.19, "-1": 5.23, "-2": 6.63, "-3": 8.33}, "formation_energy_with_fermi_level_in_mid_gap_eV": 3.76, "growth_for_these_energies": {"favours_the_defect": "most", "chemical_potentials_from_elements_at_0_K_eV": {"Mo": 0.0}, "in_equilibrium_with": ["elemental Mo"]}, "opposite_growth": {"chemical_potentials_from_elements_at_0_K_eV": {"Mo": -2.97}, "in_equilibrium_with": ["elemental S"], "adds_to_formation_energy_eV": 2.97}, "unpaired_electrons": {"+3": 3, "+2": 2, "+1": 1, "-1": 1, "-2": 0}, "capture_of_a_carrier": {"charge_before": 2, "captures": "electron", "zero_phonon_line_eV": 0.82, "relaxation_energy_eV": 0.04, "mean_phonon_energy_meV": null, "huang_rhys_factor": null, "classical_barrier_to_nonradiative_capture_eV": null, "emission_peak_if_radiative_eV": 0.78, "emission_width_at_300_K_eV": 0.11}}, "ground_state": {"method": "r²SCAN+rVV10", "program": "our DFT code", "energy_above_hull_meV_per_atom": 0, "magnetic_order": "none"}, "notes_on_the_results": {"notes": ["Aligned by the mean electrostatic potential, HSE06's valence-band top lies 0.28 eV below r²SCAN+rVV10's, and its conduction-band bottom 0.18 eV above r²SCAN+rVV10's, whose gap is 1.02 eV with the supercell's settings. Unless it is said below, a deep level stays put while those edges move, so its depth changes by that edge's shift.", "With r²SCAN+rVV10, VASP also relaxed the states that are stable or nearly so in a larger supercell, of 114 atoms whose images lie 13.8 Å apart, and corrected them likewise. That changed their energies by +0.46 eV at +3, +0.15 eV at +2, −0.07 eV at +1, −0.01 eV at 0, +0.05 eV at −1, +0.14 eV at −2, +0.38 eV at −3 and +0.73 eV at −4. The results include those changes, while the structures, the relaxation that follows a capture and any other state's energy are the first cell's. Counting from the valence-band top, the first cell alone gave (+3/+2) at 0.58 eV; (+2/+1) at 0.87 eV; (+1/−1) at 1.04 eV; (−1/−2) at 1.32 eV; (−2/−3) at 1.46 eV. A still larger cell might move (+3/+2) and (+2/+1) by up to as much again, either way.", "The level (+1/−1) takes more than one electron at once, but there the charge 0 lies 0.07 eV higher, so near that a negative U isn't shown.", "At a charge of +3, with three unpaired electrons and 81% of the atoms' spin on one Mo, it has 6 S at 2.45 Å. At a charge of +2, with two unpaired electrons and 75% of the atoms' spin on one Mo, it has 6 S at 2.45 Å. At a charge of +1, with one unpaired electron and 63% of the atoms' spin on one Mo, it has 6 S at 2.44 Å. At a charge of −1, with one unpaired electron and 48% of the atoms' spin on one Mo, it has 4 S at 2.22 to 2.24 Å. At a charge of −2, it has 4 S at 2.21 Å.", "At a charge of +2 the defect can capture an electron from the conduction-band bottom, which frees 0.82 eV. The atoms then move, by 1.0 amu^½ Å in mass-weighted distance, and give 0.04 eV to phonons, so the emission peaks at 0.78 eV. They relax too little within the cell for the phonons' energy to be told from noise, but by a classical estimate the band is 0.11 eV wide at half its height at 300 K. As it came, that energy is 30 meV, for a Huang–Rhys factor of 1.4, which is only for information. The two states' parabolas cross 3.6 eV up, which is the classical barrier to capture without light. Any error in HSE06's gap passes into these energies. With so little relaxation the barrier can't be told from noise either. In our tests in GaN, this method's emission peaks were 0.15 to 0.9 eV too low.", "Where Mo has a partly filled d or f shell, its levels are less sure, since r²SCAN misplaces such a shell. That near the valence-band top, and at so high a charge, (+3/+2) may not lie in the gap at all, given the error of the correction for the cell's size. That near the conduction-band bottom, and at so high a charge, (−1/−2) may not lie in the gap at all, given the error of the correction for the cell's size.", "These numbers aren't settled, and are only for information. With the Fermi level at the valence-band top, the formation energy came out at 10.23 eV at a charge of −4.", "With the Fermi level at the valence-band top, the formation energy is 3.21 eV at a charge of +4. By these runs that charge is never stable, and in a larger cell the defect may not keep it.", "At a charge of −3, where it isn't stable, the last carriers may be the band's own, which only so small a cell holds near the defect. The level (+3/+2) lies inside r²SCAN's own valence band, and would leave the gap if it moved with that edge to HSE06's. The level (−1/−2) lies inside r²SCAN's own conduction band, and would leave the gap if it moved with that edge to HSE06's. Each charge's spin was chosen in PBEsol, at a k-point that splits degenerate levels, so a higher one may be the true one. Only the nearest neighbours are listed, so longer bonds may be left out.", "The remaining notes are on the crystal's structure and ground state.", "At its size, the gap in r²SCAN+rVV10 is typically 20 to 40% too narrow, by our tests, and can be under half the real one."]}, "run_times": {"this_property": ["Our DFT code, r²SCAN single point, 2 runs (6 atoms): 4 s (98 k-points) and 9 s (432 k-points) on 4 vCPUs (Intel Xeon).", "Our DFT code, r²SCAN single point with band energies, 4 runs (6 atoms): from 7 s (98 k-points, bands at 8 k-points) to 11 s (98 k-points, bands at 79 k-points) on 4 vCPUs (Intel Xeon), summing to 34 s.", "Our DFT code, HSE06 single point with band energies (6 atoms, 243 k-points, bands at 4 k-points): 47 s on 16 vCPUs (Intel Xeon).", "Our DFT code, r²SCAN DFPT Γ-point phonons, permittivity and Born charges with their ground state (6 atoms, 243 k-points, 243-point k-mesh for the density and further k-points of its own for the field's response): 12 s on 16 vCPUs (Intel Xeon).", "pydefect, finite-size charge corrections, 44 runs: 2 to 4 s each on 4 vCPUs, summing to 1.9 min.", "Its runs, timed or not, include those on the perfect crystal, and any on an element, but not those behind its hull of competing phases."]}}